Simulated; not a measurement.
{"formula": "Ti4NbRu", "space_group": "C2/m", "property": "orbital make-up of the electronic states", "method": {"name": "r²SCAN, with Löwdin's projections of the states", "program": "our DFT code", "known_error": "In our tests on 61 crystals, our DFT code and VASP agreed within 0.05 eV on a centre and 1 point on a share nine times in ten, but another choice of orbitals often changes a share by 10 to 60% of itself, and typically moves a centre by 0.1 eV, or by 0.3 for an early metal's d and 0.7 for a metal's p."}, "notes": ["Our DFT code projects the states on free atoms' orbitals, made orthogonal by Löwdin's method, and our own script averages over energy, so counts and shares are approximate.", "A shell's centre is the mean energy of the middle 80% of its filled states, over all its element's atoms, and its marks are the means around their 10% and 90% points. Its count includes its share of the bonds, so a formally empty shell has one too.", "Energies are from the Fermi level, and states are counted down to −12 eV, or −17 for Ti 3d and Nb 4d. A shell may have gaps between its marks, so its centre is a mean and needn't be a level. Weight in a distant band can pull a mark far out, and the centre too.", "Densities of states are of both spins, and are converged to about 5%, except beside narrow peaks and in dips. Those at the Fermi level are averaged over about 0.1 eV, so beside a steep edge they take in its tail.", "The rest of the states lies in shells that aren't named, such as most elements' outer s, or in no orbital, as between the atoms. Most metals' empty p shells aren't projected on, so their neighbours' counts and shares take in part of that weight."], "caution": "The crystal's structure or ground state is in some doubt; see the notes after the results.", "structure": {"cell": {"a": 9.544, "b": 4.467, "c": 5.612, "beta": 125.23}, "sites": [["Ti", "4i", 0.3135, 0, 0.6722], ["Ti", "4i", 0.3438, 0, 0.1916], ["Nb", "2a", 0, 0, 0], ["Ru", "2c", 0, 0, 0.5]], "relaxed_in": "r²SCAN", "starting_structure": "a calculated one from the Alexandria database"}, "values": {"filled_shells": {"Ti 3d": {"electrons_per_atom": 2.9, "centre_eV": -1.49, "lower_mark_eV": -3.3, "upper_mark_eV": -0.3}, "Nb 4d": {"electrons_per_atom": 4.5, "centre_eV": -1.8, "lower_mark_eV": -3.5, "upper_mark_eV": -0.4}, "Ru 4d": {"electrons_per_atom": 7.4, "centre_eV": -2.85, "lower_mark_eV": -3.7, "upper_mark_eV": -1.6}}, "states_at_the_fermi_level_per_eV_per_atom": 1.13, "mean_states_per_eV_per_atom_in_ranges_from_the_fermi_level": {"−1.5 to 0 eV": 1.12, "−0.3 to 0 eV": 1.0, "0 to 0.3 eV": 1.15, "0 to 1.5 eV": 1.07}, "shares_at_the_fermi_level_percent": {"Ti 3d": 69, "Nb 4d": 13, "Ru 4d": 3, "the rest": 16}, "states_at_the_fermi_level_per_eV_per_atom_of_its_element": {"Ti 3d": 1.16, "Nb 4d": 0.86, "Ru 4d": 0.2}}, "ground_state": {"method": "r²SCAN", "program": "our DFT code", "energy_above_hull_meV_per_atom": 40, "magnetic_order": "ferromagnetic", "kind_of_order_is_decided_in_this_method": false}, "notes_on_the_results": {"notes": ["Within 1.5 eV of the Fermi level the density of states, per eV and atom and averaged over about 0.1 eV, is highest (1.85) at +1.45 eV. Within 1.5 eV of the Fermi level it is lowest (0.56) at +0.95 eV.", "The remaining notes are on the crystal's structure and ground state.", "The magnetic order is undecided, since the lowest states are too close to rank with confidence. DFT often gives a metal weak moments that the real one lacks, so this one's may not be real."]}, "run_times": {"this_property": ["Our DFT code, r²SCAN single point with density of states (6 atoms, 10×10×10 k-mesh, 19×19×19 k-mesh for the density of states, spin-polarised): 2.0 min on 16 vCPUs (AMD EPYC)."]}}